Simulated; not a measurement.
{"formula": "Li2InGaO4", "space_group": "P2/m", "property": "band gap", "method": {"name": "HSE06, without phonons or spin–orbit coupling, but for the values that name the coupling", "program": "dft", "known_error": "In our tests on crystals other than halides to which it gave 4 to 6 eV, HSE06 missed 14 measured band gaps by 0.4 eV on average, nearly always too narrow, and 28 edges of absorption by as much, either way."}, "values": {"band_gap_eV": 4.55, "gap_type": "direct", "valence_top_at": "Γ", "conduction_bottom_at": "Γ", "least_direct_gap_eV": 4.55, "band_gap_with_spin_orbit_eV": 4.55}, "structure": {"cell": {"a": 5.212, "b": 3.042, "c": 5.299, "beta": 110.08}, "sites": [["Li", "1a", 0, 0, 0], ["Li", "1f", 0, 0.5, 0.5], ["In", "1e", 0.5, 0.5, 0], ["Ga", "1g", 0.5, 0, 0.5], ["O", "2m", 0.2667, 0, 0.7323], ["O", "2n", 0.2707, 0.5, 0.2714]], "relaxed_in": "r²SCAN", "starting_structure": "a calculated one from the Alexandria database"}, "ground_state": {"method": "r²SCAN", "program": "dft", "energy_above_hull_meV_per_atom": 67, "band_gap_eV": 3.57, "magnetic_order": "none"}, "notes_on_the_results": {"notes": ["Spin–orbit coupling doesn't change the gap in r²SCAN on this structure, and so is taken not to change HSE06's."]}, "run_times": {"this_property": ["HSE06 single point with band energies (8 atoms, 54 k-points, bands at 6 k-points): 10 s on 16 vCPUs (Intel Xeon).", "r²SCAN+SOC single point with band energies (8 atoms, 120 k-points, with a search for the band edges over many further k-points): 7 s on 16 vCPUs (Intel Xeon).", "Together these used 4.5 vCPU-minutes.", "Of these, the runs added for a study of the band edges with spin–orbit coupling (methods run: r²SCAN+SOC) used 1.9 vCPU-minutes.", "A calculation may also rest on runs that weren't added for it."]}}